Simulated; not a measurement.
{"formula": "Sr2Mg17", "space_group": "P6_3/mmc", "property": "surface energy and work function", "of": {"face": "(1 0 -1 0)", "termination": "half a plane of Sr2Mg2, with 2 Mg at 0.35 Å beneath it as cut"}, "method": {"name": "r²SCAN on a slab", "program": "dft", "known_error": "In our r²SCAN tests, work functions were 0.2 eV too low on average and up to 0.7 (37 faces of 16 crystals), and five elements' mean surface energies within 21% of measurement; compounds' are untested."}, "notes": ["The surface stress is rough: in our test on one face of a metal, it went from 0.8 to 1.9 N/m with the mesh and the thickness.", "The cut leaves half of one plane on each side, and a face that ends in a whole plane can have very different values.", "The cut breaks 20.4 Mg–Mg (3.04 to 3.20 Å) and 20.4 Sr–Mg (3.67 to 4.09 Å) bonds per nm², for the two new faces together.", "The slab is bare and stoichiometric. A learned potential (PET-OMat) chose its cut and starting positions, from which r²SCAN relaxed it. A reconstruction may have been missed, and no other thickness was tried."], "structure": {"cell": {"a": 10.482, "c": 10.283}, "sites": [["Sr", "2b", 0, 0, 0.25], ["Sr", "2c", "1/3", "2/3", 0.25], ["Mg", "4f", "1/3", "2/3", 0.6026], ["Mg", "6g", 0.5, 0, 0], ["Mg", "12j", 0.3683, 0.0389, 0.25], ["Mg", "12k", 0.1656, 0.3312, 0.0201]], "relaxed_in": "r²SCAN", "starting_structure": "a measured one from the Crystallography Open Database", "slab": {"atoms": 76, "thickness_A": 18.2, "surface_cell": {"a": 10.28, "b": 10.48, "gamma": 90.0}}}, "values": {"surface_energy_J_per_m2": 0.8, "work_function_eV": 3.16, "tensile_surface_stress_averaged_over_directions_N_per_m": 0.4, "outer_atoms_move_out_from_slab_middle_A": {"Sr": -0.24, "Mg": -0.13}}, "ground_state": {"method": "r²SCAN", "program": "dft", "energy_above_hull_meV_per_atom": 0, "magnetic_order": "none"}, "notes_on_the_results": {"notes": ["Another cut of this face gives 0.76 J/m², as the mean of its two sides.", "Another cut of this face gives 0.78 J/m², as the mean of its two sides."]}, "run_times": {"this_property": ["The learned potential PET-OMat, first guess at the structure, which DFT may not use (38 atoms): 11 s on 4 vCPUs (AMD EPYC).", "The learned potential PET-OMat, screening and relaxations of candidate slabs, 4 runs: from 93 s (at most 112 atoms, 1 face) to 5.6 min (at most 200 atoms, 8 faces) on 16 vCPUs (AMD EPYC), summing to 12 min.", "r²SCAN relaxation in a fixed cell, 7 runs (16 k-points, cell with vacuum, 4 steps): from 28 s (38 atoms) to 2.2 min (76 atoms) on 16 vCPUs (AMD EPYC), summing to 10 min.", "r²SCAN single point, 10 runs: from 31 s (38 atoms, 36 k-points, cell with vacuum) to 2.2 min (38 atoms, 360 k-points) on 16 vCPUs (AMD EPYC), summing to 15 min.", "Together these used 10 vCPU-hours.", "These runs were for 7 cuts of its faces together."]}}